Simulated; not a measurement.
{"formula": "YZrSn", "space_group": "P4/nmm", "property": "a calculation that gave no result", "of": {"calculation": "magnetocrystalline anisotropy", "settings": {"functional": "r2SCAN", "self-consistent": false}}, "method": {"name": "magnetocrystalline anisotropy, for the crystal as relaxed in r²SCAN", "program": "dft"}, "caution": "The crystal's structure or ground state is in some doubt; see the notes after the results.", "structure": {"origin_choice": 2, "cell": {"a": 4.377, "c": 8.235}, "sites": [["Y", "2c", 0.25, 0.25, 0.3399], ["Zr", "2a", 0.75, 0.25, 0], ["Sn", "2c", 0.25, 0.25, 0.7337]], "relaxed_in": "r²SCAN", "starting_structure": "a calculated one from the Alexandria database"}, "ground_state": {"method": "r²SCAN", "program": "dft", "energy_above_hull_meV_per_atom": 0, "magnetic_order": "ferromagnetic", "kind_of_order_is_decided_in_this_method": false}, "notes_on_the_results": {"notes": ["The anisotropy is not settled, since its moments vanish in this functional.", "The remaining notes are on the crystal's structure and ground state.", "The magnetic order is undecided, since the lowest states are too close to rank with confidence. DFT often gives a metal weak moments that the real one lacks, so this one's may not be real."]}, "run_times": {"this_calculation": ["r²SCAN single point with force-theorem magnetic anisotropy, stopped by an error, 3 runs (6 atoms, 216 k-points, spin-polarised): 20 to 37 s each on 16 vCPUs, summing to 92 s."]}}